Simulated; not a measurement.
{"formula": "AgCNH2S2", "space_group": "I-42d", "property": "spin–orbit splittings at the band edges", "method": {"name": "r²SCAN with spin–orbit coupling", "program": "dft", "known_error": "In our tests on 11 semiconductors with no atom heavier than tellurium, r²SCAN's split-off energies were typically 5% under the measured ones (in Carrier and Wei, arXiv:cond-mat/0403409), while its gaps are usually too narrow, and its spin splittings have had only one test against measurement (Sakano et al., arXiv:1205.3005)."}, "notes": ["The bands, and so the gap, were made self-consistent with spin–orbit coupling, with no atom moved.", "Coordinates of k are in the reciprocal axes of the conventional cell.", "The remaining notes are on the crystal's structure and ground state.", "r²SCAN puts Cu's and Ag's filled d levels too high, so such a compound's gap is typically 0.6 to 1.1 eV too narrow, and can close."], "structure": {"cell": {"a": 8.057, "c": 12.046}, "sites": [["Ag", "8c", 0, 0, 0.151], ["C", "8d", 0.369, 0.25, 0.125], ["N", "8d", 0.5327, 0.25, 0.125], ["H", "16e", 0.0975, 0.6558, 0.589], ["S", "16e", 0.1006, 0.734, 0.9509]], "relaxed_in": "r²SCAN", "starting_structure": "a calculated one from the Materials Project"}, "values": {"r²SCAN_gap_without_the_coupling_eV": 2.18, "r²SCAN_gap_with_the_coupling_eV": 2.16, "valence_top_at": "near k = (0.1, 0.1, 0)", "conduction_bottom_at": "near k = (0, 0, 0.56)", "valence_spin_splitting_meV": 18, "conduction_spin_splitting_meV": 0}, "ground_state": {"method": "r²SCAN", "program": "dft", "energy_above_hull_meV_per_atom": 76, "magnetic_order": "none"}, "notes_on_the_results": {"notes": ["Without the coupling, neither edge is a threefold level that lies clear of the other bands, so no split-off energy is given.", "Spins at the valence edge: the band's two branches lie 18 meV apart. The edge lies 0.115 Å⁻¹ from Γ, where time reversal makes them meet, and 36 meV higher than the band there. That is more than the splitting, so the edge has been moved by something else, and no linear coefficient describes it. Close to Γ the band's branches part by 2αk, with α of 0.32 eV Å across [0 0 1] and next to nothing along it, which doesn't count as the edge's.", "Spins at the conduction edge: the band's two branches lie within 1 meV of each other. The edge is a valley away from the k-points at which time reversal makes them meet, so it has no linear coefficient."]}, "run_times": {"this_property": ["r²SCAN+SOC single point with band energies (28 atoms, 3×3×3 k-mesh, with a search for the band edges over many further k-points): 65 s on 16 vCPUs (AMD EPYC)."]}}